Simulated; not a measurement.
{"formula": "ScMn2Pd9", "space_group": "P4/mmm", "property": "magnetocrystalline anisotropy and orbital moments", "method": {"name": "r²SCAN with spin–orbit coupling, in the projected form, by second variation, summed by tetrahedra", "program": "dft", "known_error": "On 20 ferromagnetic metals in our tests, given their measured structures and orders, it had the measured easy direction for 16 and the anisotropy constant within a factor of two for 10, but another order can reverse its sign. r²SCAN has no unique form for spins that can tilt. On 60 random magnets with small cells, in the DFT code but with smearing, older PAW data and coarser k-meshes, the spin–orbit part in its multicollinear form, which we trust less, differed from the projected form's by a median of 21%, and had the other sign for 6. In the projected form, second variation came within 10% of self-consistent runs for 56 of the 58 of those that had both."}, "notes": ["The anisotropy is for 0 K, and includes the dipolar energy. We haven't tested the orbital moments against measurements.", "An element's sites are numbered as they come in the structure.", "The remaining notes are on the crystal's structure and ground state.", "r²SCAN can give a metal moments that are too large, or that the real one lacks, and can choose the wrong order."], "values": {"anisotropy_constant_MJ_per_m3": -0.096, "anisotropy_energy_meV_per_magnetic_atom": -0.054, "easy_plane_at_right_angles_to": "c", "direction_is_clear_of_the_k_point_error": true, "orbital_moments_μB": {"spins along c": {"Mn": 0.013, "Pd2": 0.016, "Pd3": 0.011, "Pd4": 0.006}, "spins along a": {"Mn": 0.012, "Pd2": 0.014, "Pd3": 0.015, "Pd4": 0.004}}}, "structure": {"cell": {"a": 3.928, "c": 11.772}, "sites": [["Sc", "1a", 0, 0, 0], ["Mn", "2g", 0, 0, 0.3367], ["Pd", "1c", 0.5, 0.5, 0], ["Pd", "2e", 0, 0.5, 0.5], ["Pd", "2h", 0.5, 0.5, 0.3348], ["Pd", "4i", 0, 0.5, 0.1706]], "relaxed_in": "r²SCAN", "starting_structure": "a calculated one from the Alexandria database"}, "ground_state": {"method": "r²SCAN", "program": "dft", "energy_above_hull_meV_per_atom": 5, "magnetic_order": "antiferromagnetic"}, "notes_on_the_results": {"notes": ["In the calculated order, spins are parallel out to 7.86 Å, and opposed in all of the Mn–Mn pairs at 7.93 Å and in none at 8.75 Å. The real crystal's pattern can be another.", "Spin–orbit coupling is added to the collinear state by second variation. In r²SCAN the spin moments within atomic spheres are Mn ±4.17, Pd2 ±0.20, Pd3 ±0.18, Pd4 ±0.08 μB.", "The spins lie in the plane at right angles to c. Along c they cost 0.054 meV per magnetic atom more, so K = −0.096 MJ/m³, to within about 0.015 from the k-points and how they are summed.", "In meV per magnetic atom, the energy along a less that along c is made of +0.052 from spin–orbit coupling in second variation with smearing, +0.017 from removing the smearing and −0.124 from the dipolar fields between the atoms (without a sample's shape). Half the change in each element's spin–orbit energy is Sc +0.000, Mn +0.004, Pd +0.059. That splits what two elements cause together equally between them, and would add up to the first part if second order were exact.", "Orbital moments are means over a site's atoms, projected on orthogonalised (Löwdin) atomic orbitals, in second variation, and positive where parallel to the atom's spin.", "The dipolar part is summed over the spin density of the run without spin–orbit coupling. It leaves out each atom's field on itself, taking an atom to be all the points that lie nearest to it.", "In its projected form, r²SCAN sees the spin density only along the direction that is being tested, so a tilt of the spins away from that direction has no exchange field.", "The finest k-mesh has 784 points. The directions' energies are summed on it by tetrahedra, which have no smearing but converge more slowly with the k-mesh. The density, the spin and orbital moments and the elements' shares have a Gaussian smearing of 0.1 eV. The PAW data and the cutoff, of 528 eV, are the defaults of the DFT code."]}, "run_times": {"this_property": ["r²SCAN single point (24 atoms, 98 k-points, spin-polarised): 43 s on 8 vCPUs (Intel Xeon).", "NumPy and SciPy, dipolar sum over the spin density: 15 s on 8 vCPUs (Intel Xeon).", "r²SCAN single point with force-theorem magnetic anisotropy, continued from the converged state, 2 runs (24 atoms, 98 k-points, spin-polarised): 2.2 min and 7.3 min (784-point k-mesh for the non-self-consistent bands) on 8 vCPUs (Intel Xeon).", "Together these used 84 vCPU-minutes."]}}